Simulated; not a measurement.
{"formula": "PtTeBr2", "space_group": "P-1", "property": "one free layer's structure and bands, and the energy to peel it off the crystal", "method": {"name": "r²SCAN+rVV10, with HSE06 for the gap that is marked so", "program": "dft", "known_error": "In our tests its exfoliation energies lay within the wide scatter of measurements for three crystals and 35% under the one measurement for a fourth, the gaps of 11 monolayers were on average a fifth narrower than tunnelling spectra give on a substrate (which itself narrows them), and the ionisation energies of three dichalcogenides were within 0.15 eV of the usual values on a substrate, so that with the narrow gaps their affinities came out 0.4 to 0.6 eV too large, while wide-gap BN's ionisation energy was 1.5 eV too small. Those tests were all without HSE06."}, "notes": ["Here k is in the reciprocal vectors of the layer's cell.", "The layer's other figures leave out spin–orbit coupling.", "The shortest contact between the crystal's layers is Br–Br.", "The layer was relaxed with about 14 Å of vacuum between its images, keeping its symmetry, and wasn't tested for distortions or unstable vibrations. Its cell is converged to about 0.3% by its stress, with any steps made between relaxations in fixed cells.", "The space group and the ground state are the bulk crystal's, as are the sizes of the errors in the later notes, though their warnings about the method hold for the layer too."], "caution": "Some of these results are doubtful; see the notes after them.", "structure": {"free_layer": {"layer_group_in_its_standard_setting": "p-1", "cell": {"a": 4.014, "b": 6.834, "gamma": 95.46}, "columns": ["element", "x", "y", "height_Å"], "atoms": [["Pt", 0.7731, 0.7439, -0.044], ["Pt", 0.2269, 0.2561, 0.044], ["Te", 0.7082, 0.4248, -1.393], ["Te", 0.2918, 0.5752, 1.393], ["Br", 0.3535, 0.5454, -3.425], ["Br", 0.195, 0.9573, -1.511], ["Br", 0.805, 0.0427, 1.511], ["Br", 0.6465, 0.4546, 3.425]], "relaxed_in": "r²SCAN+rVV10"}, "bulk_crystal": {"cell": {"a": 4.01, "b": 6.893, "c": 8.192, "alpha": 72.47, "beta": 84.85, "gamma": 84.32}, "sites": [["Pt", "2i", 0.2262, 0.2445, 0.4967], ["Te", "2i", 0.3099, 0.9891, 0.3215], ["Br", "2i", 0.1777, 0.4796, 0.6891], ["Br", "2i", 0.3057, 0.7855, 0.9368]], "relaxed_in": "r²SCAN+rVV10", "starting_structure": "a calculated one from the Open Quantum Materials Database"}}, "values": {"exfoliation_energy_meV_per_Å2": 20.4, "exfoliation_energy_meV_per_atom": 70, "layer_band_gap_eV": 1.36, "layer_gap_is_direct": null, "layer_least_direct_gap_eV": 1.46, "layer_least_direct_gap_at": "k = (0.5, 0)", "layer_band_gap_hse06_eV": 1.74, "layer_band_gap_with_spin_orbit_eV": 1.28, "layer_ionisation_energy_eV": 6.76, "layer_electron_affinity_eV": 5.4, "layer_magnetic_order": "none", "layer_thickness_between_outermost_nuclei_Å": 6.85, "layer_strain_when_freed_percent": {"least": -0.9, "greatest": 0.2}, "layer_spacing_in_the_crystal_Å": 7.8, "shortest_contact_between_layers_Å": 3.57}, "ground_state": {"method": "r²SCAN+rVV10", "program": "dft", "energy_above_hull_meV_per_atom": 3, "magnetic_order": "none"}, "notes_on_the_results": {"notes": ["The layer's gap comes out indirect, with its valence top at a point near k = (0.17, −0.19) and its conduction bottom at k = (0.5, 0), but by under 0.1 eV, too little for the method to settle.", "In HSE06, by the DFT code, at the same positions and without spin–orbit coupling, the layer's gap is 1.74 eV, indirect by 0.22 eV. The crystal's gap in HSE06 is 1.18 eV.", "In the DFT code's r²SCAN+rVV10, the layer's gap is 1.28 eV with spin–orbit coupling and 1.36 eV without.", "The remaining notes are on the crystal's structure and ground state.", "In our tests on compounds of Rh, Ir, Pd, Pt or Au with oxygen or a halogen, so narrow a gap in r²SCAN+rVV10 was typically 45 to 65% narrower than HSE06's, which may itself be too wide."]}, "run_times": {"this_property": ["r²SCAN+rVV10 single point, 6 runs (8 atoms, 200 k-points): 6 to 15 s each on 16 vCPUs, summing to 54 s.", "r²SCAN+rVV10 single point, 3 runs (8 atoms, cell with vacuum): from 11 s (15 k-points) to 20 s (40 k-points) on 4 vCPUs (Intel Xeon), summing to 47 s.", "r²SCAN+rVV10 relaxation in a fixed cell, 5 runs (8 atoms, 40 k-points, cell with vacuum): from 9 s (5 steps) to 25 s (7 steps) on 16 vCPUs, summing to 79 s.", "r²SCAN+rVV10 single point with band energies, 4 runs (8 atoms, cell with vacuum): from 8 s (24 k-points, bands at 83 k-points) to 11 s (18 k-points, bands at 47 k-points) on 16 vCPUs, summing to 36 s.", "r²SCAN+rVV10 single point with band energies, 2 runs (8 atoms, bands at 15 k-points, cell with vacuum): 17 s (18 k-points) and 24 s (24 k-points) on 4 vCPUs (Intel Xeon).", "HSE06 single point with band energies (8 atoms, 24 k-points, bands at 4 k-points, cell with vacuum): 31 s on 32 vCPUs (Intel Xeon).", "HSE06 single point with band energies (8 atoms, 72 k-points, bands at 4 k-points): 15 s on 16 vCPUs (AMD EPYC).", "HSE06 single point (8 atoms, 72 k-points): 13 s on 16 vCPUs (AMD EPYC).", "r²SCAN+rVV10+SOC single point with band energies (8 atoms, 15 k-points, bands at 15 k-points, cell with vacuum): 14 s on 16 vCPUs (AMD EPYC).", "Together these used 79 vCPU-minutes."]}}